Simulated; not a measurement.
{"formula": "BaSrPt8B2", "space_group": "P6/mmm", "property": "orbital make-up of the electronic states", "method": {"name": "r²SCAN, with Löwdin's projections of the states", "program": "our DFT code", "known_error": "In our tests on 61 crystals, our DFT code and VASP agreed within 0.05 eV on a centre and 1 point on a share nine times in ten, but another choice of orbitals often changes a share by 10 to 60% of itself, and typically moves a centre by 0.1 eV, or by 0.3 for an early metal's d and 0.7 for a metal's p."}, "notes": ["Our DFT code projects the states on free atoms' orbitals, made orthogonal by Löwdin's method, and our own script averages over energy, so counts and shares are approximate.", "A shell's centre is the mean energy of the middle 80% of its filled states, over all its element's atoms, and its marks are the means around their 10% and 90% points. Its count includes its share of the bonds, so a formally empty shell has one too.", "Energies are from the Fermi level, and states are counted down to −12 eV, or −17 for Ba 5p and B 2p. A shell may have gaps between its marks, so its centre is a mean and needn't be a level. Weight in a distant band can pull a mark far out, and the centre too.", "Densities of states are of both spins, and are converged to about 5%, except beside narrow peaks and in dips. Those at the Fermi level are averaged over about 0.1 eV, so beside a steep edge they take in its tail.", "The rest of the states lies in shells that aren't named, such as most elements' outer s, or in no orbital, as between the atoms. Most metals' empty p shells aren't projected on, so their neighbours' counts and shares take in part of that weight.", "The empty d shells of Ba and Sr are projected on for the shares, and not for the counts.", "The d shells of Ba and Sr are wide enough to take in part of the neighbours' states, so their weight at the Fermi level can be too high.", "These states are calculated without spin–orbit coupling, which would split Ba 5p and Pt 5d."], "values": {"filled_shells": {"Ba 5p": {"electrons_per_atom": 6.0, "centre_eV": -12.61, "lower_mark_eV": -12.7, "upper_mark_eV": -11.3}, "Pt 5d": {"electrons_per_atom": 9.0, "centre_eV": -3.16, "lower_mark_eV": -5.8, "upper_mark_eV": -0.8}, "B 2p": {"electrons_per_atom": 2.6, "centre_eV": -5.15, "lower_mark_eV": -7.4, "upper_mark_eV": -1.2}}, "states_at_the_fermi_level_per_eV_per_atom": 0.42, "mean_states_per_eV_per_atom_in_ranges_from_the_fermi_level": {"−1.5 to 0 eV": 0.88, "−0.3 to 0 eV": 0.61, "0 to 0.3 eV": 0.29, "0 to 1.5 eV": 0.31}, "shares_at_the_fermi_level_percent": {"Pt 5d": 77, "B 2p": 7, "Ba 5d": 2, "Sr 4d": 1, "the rest": 13}, "states_at_the_fermi_level_per_eV_per_atom_of_its_element": {"Ba 5d": 0.1, "Sr 4d": 0.066, "Pt 5d": 0.49, "B 2p": 0.17}}, "structure": {"cell": {"a": 5.604, "c": 7.502}, "sites": [["Ba", "1a", 0, 0, 0], ["Sr", "1b", 0, 0, 0.5], ["Pt", "2c", "1/3", "2/3", 0], ["Pt", "6i", 0.5, 0, 0.3035], ["B", "2d", "1/3", "2/3", 0.5]], "relaxed_in": "r²SCAN", "starting_structure": "a calculated one from the Open Quantum Materials Database"}, "ground_state": {"method": "r²SCAN", "program": "our DFT code", "energy_above_hull_meV_per_atom": 0, "magnetic_order": "none"}, "notes_on_the_results": {"notes": ["Within 1.5 eV of the Fermi level the density of states, per eV and atom and averaged over about 0.1 eV, is highest (1.24) at −0.70 eV. It stays above half of that from −1.43 to −0.18 eV. Within 1.5 eV of the Fermi level it is lowest (0.20) at +0.40 eV."]}, "run_times": {"this_property": ["Our DFT code, r²SCAN single point with density of states, 2 runs (12 atoms, 320 k-points, 1,764-point k-mesh for the density of states): 20 to 21 s each on 16 vCPUs (AMD EPYC).", "Of these, the runs added for the analysis of the shells (methods run: r²SCAN) used 5.6 vCPU-minutes.", "Of these, the runs added for the analysis of the Fermi level (methods run: r²SCAN) used 5.3 vCPU-minutes.", "A calculation may also rest on runs that weren't added for it."]}}